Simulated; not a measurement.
{"formula": "C10H18N2O6Zn2", "space_group": "P2_1/c", "property": "lattice thermal conductivity", "of": {"temperature_K": 300}, "method": {"name": "the phonons' Boltzmann equation with three-phonon, four-phonon and isotope scattering, and wave-like tunnelling between branches, on forces from r²SCAN+rVV10", "program": "The DFT code, phono3py 4.13 and FourPhonon 1.3, with our own scripts for the force constants", "known_error": "Our test against measurement left out runs that failed such a check."}, "notes": ["An element's sites are numbered in the order in which the structure lists them.", "Wavevectors q are in the reciprocal axes of the conventional cell.", "The remaining notes are on the crystal's structure and ground state.", "The gap in r²SCAN+rVV10 is typically 20 to 30% too narrow, by our tests."], "caution": "Some of these results are doubtful; see the notes after them.", "values": {"conductivity_W_per_m_K": null}, "structure": {"cell": {"a": 7.598, "b": 12.971, "c": 6.431, "beta": 108.49}, "sites": [["N", "4e", 0.1577, 0.0624, 0.1281], ["H", "4e", 0.0403, 0.042, 0.3776], ["H", "4e", 0.1079, 0.5749, 0.7776], ["H", "4e", 0.1891, 0.7484, 0.7326], ["H", "4e", 0.2195, 0.5652, 0.4612], ["H", "4e", 0.2322, 0.0569, 0.8393], ["H", "4e", 0.3403, 0.0923, 0.4408], ["H", "4e", 0.4006, 0.5153, 0.8065], ["H", "4e", 0.3742, 0.6139, 0.1739], ["H", "4e", 0.4887, 0.1114, 0.0507], ["Zn", "4e", 0.0645, 0.2136, 0.1007], ["C", "4e", 0.0431, 0.001, 0.2307], ["C", "4e", 0.1534, 0.0108, 0.9212], ["C", "4e", 0.3502, 0.0644, 0.2845], ["C", "4e", 0.4619, 0.2469, 0.2198], ["C", "4e", 0.4866, 0.1308, 0.2156], ["O", "4e", 0.0579, 0.7299, 0.1819], ["O", "4e", 0.3043, 0.2157, 0.7139], ["O", "4e", 0.4033, 0.6969, 0.7728]], "relaxed_in": "r²SCAN+rVV10", "starting_structure": "a measured one from the Crystallography Open Database"}, "ground_state": {"method": "r²SCAN+rVV10", "program": "dft", "energy_above_hull_meV_per_atom": 108, "magnetic_order": "none"}, "notes_on_the_results": {"notes": ["The conductivity isn't settled, since much of the heat would pass by tunnelling between modes, which this method overestimates in a crystal of weakly bound layers, chains or molecules.", "The solution itself came to 1.93 W/(m K), as a mean over directions. That and the figures below may be far off, and count as no values. The force constants were fitted to the forces in 70 randomly displaced supercells, with Born charges found by perturbation theory with r²SCAN.", "By direction, the solution came to 1.72 W/(m K) along a, 1.93 along b and 2.05 along c, and its principal values are 1.71, 1.93 and 2.14. The lowest lies 10° from a. The lowest isn't settled, since much of it is tunnelling between modes, which this method overestimates across weakly bound layers or chains.", "The heat capacity is 1.91 MJ/(m³ K). In displacements as large as classical thermal motion's, the cubic forces are 13% of the harmonic ones. The strongest bonds set that figure, which says little of a loosely held atom. Over all the modes, most of which carry little heat, the phonons' widths are on average 5.2% of their frequencies, and would be 1.8% without four-phonon scattering. Four-phonon collisions make 22% of the scattering of those that carry the heat.", "Half of the heat is carried by phonons below 44 cm⁻¹, and nine tenths below 94, in a spectrum that reaches 3328 and whose widest gap runs from 1646 to 2978. Half is carried by free paths of over 17 nm, in modes that hold 0.80% of the heat capacity. Half is carried by phonons that are faster than 2.1 km/s, and half by those that live longer than 7.3 ps. These medians follow whichever modes still carry the heat, so more scattering can raise them.", "By frequency, in steps of 20 cm⁻¹ from zero, the shares of the heat are 5, 35, 36, 9, 6, 2, 1 and 1%, with 5% above 160. By branch, counted from the lowest at each wavevector, the first 6 carry 32, 25, 12, 3, 8 and 2%, and the other 222 together 17%.", "These are the 8 modes with the largest shares of the heat on this mesh of 45 wavevectors, each with its number of equivalent wavevectors, its frequency, speed and lifetime, and their joint share: branch 1 at q = (0, 0, 1/5), ×2, 23 cm⁻¹, 2.5 km/s, 28 ps, 8.1%; branch 1 at q = (0, 1/3, 1/5), ×4, 30 cm⁻¹, 2.4 km/s, 15 ps, 6.6%; branch 2 at q = (0, 1/3, 0), ×2, 21 cm⁻¹, 2.3 km/s, 27 ps, 5.0%; branch 1 at q = (0, 1/3, 0), ×2, 19 cm⁻¹, 2.0 km/s, 34 ps, 4.9%; branch 2 at q = (0, 0, 1/5), ×2, 23 cm⁻¹, 2.1 km/s, 22 ps, 4.4%; branch 2 at q = (1/3, 1/3, −1/5), ×4, 46 cm⁻¹, 2.3 km/s, 7.7 ps, 3.9%; branch 2 at q = (0, 1/3, 1/5), ×4, 35 cm⁻¹, 2.4 km/s, 8.2 ps, 3.6%; branch 3 at q = (1/3, 1/3, 0), ×4, 47 cm⁻¹, 2.1 km/s, 7.3 ps, 3.2%. The modes nearest Γ also stand for the longer waves that the mesh misses, so their shares, and those of the lowest frequencies, depend on the mesh. The four-phonon rates are sampled at random, so the lifetime and share of a mode that is scattered mostly that way can be far off.", "It would be 27% higher without four-phonon scattering, the same with one isotope of each element, and the same by relaxation times. Tunnelling between modes gives 41% of it, or 0.79 W/(m K), which is left out of the shares of the heat above. Our own correction for the longest sound waves, which phono3py's mesh samples poorly, gives 13% of the conductivity. In grains of 100 nm, whose walls scatter every phonon, it is 1.70 W/(m K), or 88% as much. That includes 0.79 W/(m K) of tunnelling, which was calculated again with the walls' scattering added to the modes' widths. Of the heat in those grains, tunnelling aside, half is carried below 46 cm⁻¹ and nine tenths below 107, and the lowest three branches carry 64%. Tunnelling isn't calculated again for the mean values without four-phonon scattering and with one isotope of each element, but is held at 0.79 W/(m K).", "By the fitted force constants, the lowest optical mode at Γ is 40 cm⁻¹, moving the atoms mostly along c, with 44% of its kinetic energy on Zn, 34% on O (14% on O1 and 11% on O2) and 17% on C; and the lowest mode of the waves that double the cell, at q = (0, 1/2, 0), is 27 cm⁻¹, moving the atoms mostly along c, with 36% of its kinetic energy on Zn, 27% on O and 27% on C. Under 40 cm⁻¹ the fit can be off by tens of cm⁻¹, and can hide a weak instability. A mode can be low because its atoms are heavy, so these shares needn't show which atom is held most loosely.", "At 300 K its phonons are strongly damped. Heat then also shifts their frequencies, which is left out, and can change the value by a third or more. The widths and the four-phonon share may be too high, and the conductivity too low, since the crystal has stiff bonds, with phonons up to 3328 cm⁻¹, and where such bonds swing, as in a molecular ion, this method can overstate four-phonon scattering. Hydrogen's zero-point motion is large, and its effect on the force constants is left out. In our test, r²SCAN gave LiH 1.5 times its measured conductivity, and NaH 3 times a pressed pellet's.", "A separate calculation of its harmonic spectrum, by frozen waves, found no imaginary mode at its own wavevectors."]}, "run_times": {"this_property": ["Drawing of randomly displaced supercells: 34 s on 4 vCPUs (Intel Xeon).", "r²SCAN+rVV10 single point, 74 runs: from 6 s (228 atoms, 2 k-points) to 63 s (380 atoms, 2 k-points) on 16 vCPUs, summing to 29 min.", "r²SCAN DFPT permittivity and Born charges with their ground state (76 atoms, 20 k-points, further k-points of its own for the field's response): 57 s on 16 vCPUs (Intel Xeon).", "phono3py and FourPhonon, phonon Boltzmann transport with three-phonon scattering and randomly sampled four-phonon processes, after a fit of force constants to given forces (76 atoms, 45 three-phonon q-points): 42 min on 32 vCPUs (Intel Xeon).", "Together these used 31 vCPU-hours."]}}